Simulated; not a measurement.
{"formula": "Gd3Mg3AuTl2", "space_group": "P-62m", "property": "magnetic ground state among collinear orders", "method": {"name": "r²SCAN", "program": "dft", "known_error": "On compounds whose moments are Gd's in our tests, it told rightly whether a magnet has a net moment or is an antiferromagnet in 74 of 88, and gave a net moment to 14 of the 68 antiferromagnets. Its competing phases and elements may have used any of our builds. Put on one zero, their energies agreed within 0.13 meV per atom in nine of ten, but about one magnetic run in fifty ended in another state."}, "notes": ["The moments are spins alone, and a site's is that within a sphere whose radius is about 0.4 of its atom's shortest bond.", "The values with spin–orbit coupling rest on a further run, with no atom moved and the spins started along c. All the others leave it out.", "r²SCAN can choose the wrong magnetic order in a metal."], "caution": "Some of these results are doubtful; see the notes after them.", "structure": {"cell": {"a": 7.567, "c": 4.521}, "sites": [["Gd", "3f", 0.4085, 0, 0], ["Mg", "3g", 0.7656, 0, 0.5], ["Au", "1a", 0, 0, 0], ["Tl", "2d", "1/3", "2/3", 0.5]], "relaxed_in": "r²SCAN", "starting_structure": "a calculated one from the Open Quantum Materials Database"}, "values": {"magnetic_order": "antiferromagnetic", "kind_of_order_is_decided_in_this_method": true, "net_moment_μB_per_formula_unit": 0.0, "site_moments_μB": {"Gd": [7.19, -7.19]}, "with_spin_orbit": {"sizes_of_spin_moments_μB": {"Gd": 7.15}}, "without_it_on_the_same_k_points": {"sizes_of_spin_moments_μB": {"Gd": 7.19}}, "list_of_orders": [{"order": "the ground state's order (spins opposed in 1/3 of the Gd–Gd pairs at 3.97 Å, all at 4.52 Å and 2/3 at 5.35 Å)", "energy_meV_per_magnetic_atom": -31}, {"order": "spins opposed in 2/3 of the Gd–Gd pairs at 3.97 Å, all at 4.52 Å and none at 5.35 Å", "energy_meV_per_magnetic_atom": -27}, {"order": "spins opposed in 2/3 of the Gd–Gd pairs at 3.97 Å, none at 4.52 Å and 2/3 at 5.35 Å", "energy_meV_per_magnetic_atom": -23}, {"order": "spins opposed in 1/3 of the Gd–Gd pairs at 3.97 Å, none at 4.52 Å and 2/3 at 5.35 Å", "energy_meV_per_magnetic_atom": -21}, {"order": "parallel spins", "energy_meV_per_magnetic_atom": 0}]}, "ground_state": {"method": "r²SCAN", "program": "dft", "energy_above_hull_meV_per_atom": 0}, "notes_on_the_results": {"notes": ["By their coarse meshes of k-points, the list's energies can be several meV off.", "Spins are opposed in 1/3 of the Gd–Gd pairs at 3.97 Å and in all at 4.52 Å.", "This is the lowest state found from eight collinear starts. The list's distances and energies, per Gd, are from rougher runs with fewer k-points, on the structure relaxed from parallel spins. With the full k-points, and relaxed only where that promised a gain, this state lies 28 meV per Gd below parallel spins. Relaxing this order promised next to no gain, so its structure is the one to which the parallel start relaxed. The list leaves out further states, from −21 up."]}}